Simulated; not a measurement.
{"formula": "Ti2CoNi", "space_group": "P4/mmm", "property": "plasma frequency and Fermi velocity", "method": {"name": "r²SCAN", "program": "The DFT code and BoltzTraP2 26.3.1", "known_error": "In our tests on 28 metals, its plasma frequencies missed the measured ones by 13% in the median and were mostly too high, most of all in the magnets Fe and FeSn, at 1.7 and 2.6 times the measured."}, "notes": ["BoltzTraP2 interpolated the bands from 459 irreducible k-points. The sums over the Fermi surface are at 300 K, without spin–orbit coupling. The plasma frequency is Drude's, unscreened. All electrons are taken to have one mean free path λ, which isn't calculated. Correlations that make electrons heavier are left out.", "These are the figures of the magnetic order that is given, and can change much with that order.", "The remaining notes are on the crystal's structure and ground state.", "r²SCAN puts the magnetic metals Cr, Fe and Co too low in energy beside many of their compounds, so one that has been made can seem unstable, most of all where that element is among its competing phases.", "r²SCAN can give a metal moments that are too large, or that the real one lacks, and can choose the wrong order."], "caution": "The crystal's structure or ground state is in some doubt; see the notes after the results.", "structure": {"cell": {"a": 2.985, "c": 5.997}, "sites": [["Ti", "2g", 0, 0, 0.2487], ["Co", "1c", 0.5, 0.5, 0], ["Ni", "1d", 0.5, 0.5, 0.5]], "relaxed_in": "r²SCAN", "starting_structure": "a calculated one from the Materials Project"}, "values": {"plasma_frequency_eV": 4.23, "rms_fermi_velocity_1e5_m_per_s": 3.25, "resistivity_times_mean_free_path_1e-16_ohm_m2": 9.48, "lowest_plasma_frequency_eV": 2.45, "highest_plasma_frequency_eV": 4.89, "resistivity_times_mean_free_path_along_best_axis_1e-16_ohm_m2": 7.14, "resistivity_times_mean_free_path_along_worst_axis_1e-16_ohm_m2": 27.5}, "ground_state": {"method": "r²SCAN", "program": "dft", "energy_above_hull_meV_per_atom": 39, "magnetic_order": "antiferromagnetic"}, "notes_on_the_results": {"notes": ["The plasma frequency is 4.89 eV in the ab plane and 2.45 along c, with a root mean square of 4.23. On their own k-mesh, these sums have 0.87 states per eV and atom at the Fermi level.", "The resistivity times λ is 7.14 × 10⁻¹⁶ Ω m² in the ab plane and 27.5 along c, with a harmonic mean of 9.48.", "The remaining notes are on the crystal's structure and ground state.", "Against the structure on which the magnetic orders were first compared, the lowest one's relaxation strains the crystal by up to 1.8%."]}, "run_times": {"this_property": ["r²SCAN single point with band energies, 5 runs (8 atoms, 864 k-points, spin-polarised): from 14 s (bands at 84 k-points) to 28 s (bands at 320 k-points) on 16 vCPUs, summing to 1.7 min.", "BoltzTraP2, band interpolation and Boltzmann transport, 3 runs (8 atoms, 14 bands): from 6 s (84 irreducible k-points) to 9 s (459 irreducible k-points) on 4 vCPUs (AMD EPYC), summing to 22 s.", "Together these used 28 vCPU-minutes."]}}